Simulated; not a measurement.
{"formula": "HfZr5Al2", "space_group": "Pbam", "property": "plasma frequency and Fermi velocity", "method": {"name": "r²SCAN", "program": "The DFT code and BoltzTraP2 26.3.1", "known_error": "In our tests on 28 metals, its plasma frequencies missed the measured ones by 13% in the median and were mostly too high, most of all in the magnets Fe and FeSn, at 1.7 and 2.6 times the measured."}, "notes": ["BoltzTraP2 interpolated the bands from 1956 irreducible k-points. The sums over the Fermi surface are at 300 K, without spin–orbit coupling. The plasma frequency is Drude's, unscreened. All electrons are taken to have one mean free path λ, which isn't calculated. Correlations that make electrons heavier are left out."], "values": {"plasma_frequency_eV": 3.41, "rms_fermi_velocity_1e5_m_per_s": 3.66, "resistivity_times_mean_free_path_1e-16_ohm_m2": 16.0, "lowest_plasma_frequency_eV": 3.4, "highest_plasma_frequency_eV": 3.43, "resistivity_times_mean_free_path_along_best_axis_1e-16_ohm_m2": 15.8, "resistivity_times_mean_free_path_along_worst_axis_1e-16_ohm_m2": 16.2}, "structure": {"cell": {"a": 6.174, "b": 12.359, "c": 4.367}, "sites": [["Hf", "2a", 0, 0, 0], ["Zr", "2c", 0, 0.5, 0], ["Zr", "4g", 0.0001, 0.2492, 0], ["Zr", "4h", 0.2495, 0.8755, 0.5], ["Al", "4h", 0.2478, 0.1242, 0.5]], "relaxed_in": "r²SCAN", "starting_structure": "a calculated one from the Alexandria database"}, "ground_state": {"method": "r²SCAN", "program": "dft", "energy_above_hull_meV_per_atom": 14, "magnetic_order": "none"}, "notes_on_the_results": {"notes": ["The plasma frequency is 3.43 eV along c, 3.40 along a and 3.40 along b, with a root mean square of 3.41. On their own k-mesh, these sums have 0.69 states per eV and atom at the Fermi level.", "The resistivity times λ is 15.8 × 10⁻¹⁶ Ω m² along c, 16.1 along a and 16.2 along b, with a harmonic mean of 16.0."]}, "run_times": {"this_property": ["r²SCAN single point with band energies, 10 runs (16 atoms, 140 k-points): from 13 s (bands at 50 k-points) to 60 s (bands at 978 k-points) on 16 vCPUs, summing to 5.9 min.", "BoltzTraP2, band interpolation and Boltzmann transport, 5 runs (16 atoms, 14 bands): from 5 s (50 irreducible k-points) to 35 s (1,956 irreducible k-points) on 4 vCPUs (AMD EPYC), summing to 57 s.", "Together these used 98 vCPU-minutes."]}}